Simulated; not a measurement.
{"reaction": "Mg(OEt)2 + NH3 → Mg(NH2)(OEt) + EtOH", "what": "Exchange of OEt in diethoxomagnesium with NH3, in the gas", "ligands": {"OEt": "ethoxo", "NH2": "amido"}, "about": "Each species is calculated as one uncharged molecule in vacuum, in its lowest form found, whatever its form in a real solid, liquid or vapour. Molecules are chosen to fill series, and some have never been made.", "series": ["Exchange of OEt in M(OEt)2 with NH3, in the gas", "Exchange of X in MgX2 with NH3, in the gas"], "method": {"program": "The DFT code, in Gaussian basis sets, with all electrons and scalar relativity (X2C).", "structures": "Shapes, conformers and spins were searched with the learned potential OrbMol-v2. The lowest few of each spin were then relaxed in PBE0-D3(BJ), which also gave the harmonic vibrations. That used x2c-TZVPPall on C and H, and the energies' basis on other atoms.", "energies": "Single points on those structures, each with a search for lower electronic states, in x2c-TZVPPall (quadruple zeta from K on) with added diffuse functions, and with no counterpoise correction. Open shells are unrestricted, and so is a singlet where that lowers it. Each species has the spin that is lowest in ωB97M-V, which is the main method. ωB97M(2) is a double hybrid.", "CCSD(T)": "On restricted Hartree–Fock orbitals, in x2c-TZVPPall, plus MP2's change on going to x2c-QZVPPall with added diffuse functions. Hf to Hg instead have cc-pwCVTZ-PP and cc-pwCVQZ-PP, with core potentials. The valence is correlated, with any shells just under it, and the rest is frozen. It isn't extrapolated to a complete basis.", "thermal_terms": "An ideal gas at 1 bar, of rigid rotors with PBE0-D3(BJ)'s unscaled harmonic vibrations. The entropy of modes under about 100 cm⁻¹ is damped by Grimme's formula. Only one conformer counts, so entropies and free energies of floppy molecules are rough. All the methods share these terms, and the spin–orbit shift.", "charges_and_bond_orders": "Intrinsic charges and spin populations come from the DFT code's own form of intrinsic atomic orbitals, and bond orders are Wiberg–Mayer indices in similar orbitals.", "spin_orbit_coupling": "Only degenerate radicals' first-order lowering is counted, from their PBE0 orbitals, or for a free atom from the DFT code's built-in PBE atom."}, "check_against_measurements": "This reaction counts as unchecked, as the check had too few cases like it. On 30 measured exchange enthalpies (nearly all the mean, per ligand, of replacing all of a centre's halides, methyls or hydrides with HF or water), ωB97M-V is off by a mean of 5 kJ/mol (11%), and passes the marks that were set beforehand.", "check_of_the_search": "Of 139 random reactions that were searched again, with 2.5 times the effort and other random starts, 0 of 263 species and 2 of 32 saddles came out over 4 kJ/mol lower. The largest fall in a barrier was 41 kJ/mol (13%). The reaction enthalpies moved by a mean of 0.1 kJ/mol (0.04%). That leaves out 1 whose repeat hadn't ended.", "products_less_reactants": {"enthalpy_at_298_K_kJ_per_mol": {"ωB97M-V": 56.9, "PBE0-D3(BJ)": 57.8, "r²SCAN-D4": 61.6, "ωB97M(2)": 57.2, "CCSD(T)": 61.3}, "agreement": "The 5 values agree on its sign. They span 5 kJ/mol, or 8% of ωB97M-V's.", "its_parts_kJ_per_mol": {"ωB97M-V electronic energy": 59.2, "spin–orbit shift": 0.0, "PBE0-D3(BJ) zero-point energy": -0.9, "heating to 298 K": -1.5}, "PBE0-D3(BJ)_entropy_at_298_K_J_per_mol_K": 30, "ωB97M-V_Gibbs_energy_at_1_bar_kJ_per_mol": {"298 K": 48, "500 K": 40, "700 K": 31}, "D3(BJ)_dispersion's_part_of_PBE0's_value_kJ_per_mol": 1.3}, "barrier": {"path": "One step, in the reactant's spin, in which one molecule of the co-reactant binds to the centre, and passes a hydrogen to the leaving ligand's donor atom. No other mechanism was searched, and one may be faster. Any complex of the two reactants isn't calculated here. Where a Lewis acid meets a base such as NH3 or H2O, the barrier from their complex can be higher by 100 kJ/mol or more.", "search": "It's the lowest found in 40 tries with the learned potential OrbMol-v2, refined in PBE0-D3(BJ). Only the potential's own saddle, which lies close by, was followed downhill to both sides.", "check_against_measurements": "This kind of step is unchecked, as the check had no such case. A check on 9 measured activation energies (of β-hydride elimination from alkyls of B, Al and Ga, and of the decay of SiH4, Si2H6 and GeH4) missed its marks, as only 5 gave a saddle in PBE0. With ωB97M-V added for such saddles, 9 of the same cases give one, and ωB97M-V is off by a mean of 10 kJ/mol (6.3%), and most on Si2H6, whose saddle lies under its products. Its changes between like molecules are 83% off, and too few are clear for a verdict.", "notes": ["The saddle lies below the separate reactants, which first bind to each other.", "In enthalpy the saddle lies below the separate products, so parting those takes more than this barrier."], "from_the_separate_reactants_to_the_saddle_without_tunnelling": {"enthalpy_at_298_K_kJ_per_mol": {"ωB97M-V": -35.2, "PBE0-D3(BJ)": -44.4, "r²SCAN-D4": -44.3, "ωB97M(2)": -34.9, "CCSD(T)": -34.1}, "agreement": "The 5 values agree on its sign. They span 10 kJ/mol, or 29% of ωB97M-V's.", "its_parts_kJ_per_mol": {"ωB97M-V electronic energy": -30.0, "spin–orbit shift": 0.0, "PBE0-D3(BJ) zero-point energy": -0.4, "heating to 298 K": -4.8}, "PBE0-D3(BJ)_entropy_at_298_K_J_per_mol_K": -149, "ωB97M-V_Gibbs_energy_at_1_bar_kJ_per_mol": {"298 K": 9, "500 K": 40, "700 K": 71}, "D3(BJ)_dispersion's_part_of_PBE0's_value_kJ_per_mol": -8.6}, "saddle_in_PBE0-D3(BJ)": {"imaginary_wavenumber_cm⁻¹": 284, "breaking": [{"bond": "N–H", "length_Å": 1.519, "order": 0.32}, {"bond": "Mg–O", "length_Å": 1.977, "order": 0.15}], "forming": [{"bond": "O–H", "length_Å": 1.079, "order": 0.54}, {"bond": "Mg–N", "length_Å": 2.01, "order": 0.28}], "moving_hydrogen's_intrinsic_charge_e": 0.34, "centre's_intrinsic_charge_e": 1.68, "atoms_Å": "Mg 0.000 0.000 0.000; C -0.169 -3.478 1.376; C 0.689 -3.028 0.206; O 0.594 -1.678 -0.032; H 0.132 -2.959 2.290; H -1.222 -3.250 1.187; H -0.078 -4.554 1.548; H 0.392 -3.601 -0.687; H 1.735 -3.310 0.409; C -3.611 -0.348 1.329; C -3.021 1.002 1.004; O -1.712 0.846 0.510; H -3.011 -0.861 2.082; H -4.626 -0.239 1.716; H -3.650 -0.977 0.438; H -3.001 1.632 1.900; H -3.635 1.514 0.254; N 0.284 1.964 -0.316; H -1.114 1.693 0.213; H 0.902 2.517 0.264; H 0.360 2.357 -1.245"}}, "rates": {"method": "Transition-state theory for this one path, with no tunnelling or recrossing, for a free precursor molecule in 100 Pa of the co-reactant. It's capped where the step or its reverse would outrun the collisions of hard spheres 5 Å across. Where the two bind by over about 90 kJ/mol, most of the precursor can be held as their complex, and reacts more slowly than this. It's the forward rate alone, in the high-pressure limit, so a small molecule at a reactor's pressure can be far slower, and a surface far faster. The rates aren't checked against measurements, and an error of 10 kJ/mol changes one 8-fold at 300 °C. The methods share their entropies, whose error can be tenfold too, and isn't in the spread.", "200 °C": {"log10_of_the_rate_per_s": {"ωB97M-V": 2.3, "PBE0-D3(BJ)": 2.2, "r²SCAN-D4": 1.8, "ωB97M(2)": 2.3, "CCSD(T)": 1.8}, "spread_across_methods_in_powers_of_ten": 0.5, "in_ωB97M-V": {"set_by": "the products' parting", "ΔH_kJ_per_mol": 57, "log10_of_the_prefactor_of_exp(−ΔH/RT)_per_s": 8.6}}, "300 °C": {"log10_of_the_rate_per_s": {"ωB97M-V": 3.4, "PBE0-D3(BJ)": 3.3, "r²SCAN-D4": 3.0, "ωB97M(2)": 3.4, "CCSD(T)": 3.0}, "spread_across_methods_in_powers_of_ten": 0.4, "in_ωB97M-V": {"set_by": "the products' parting", "ΔH_kJ_per_mol": 58, "log10_of_the_prefactor_of_exp(−ΔH/RT)_per_s": 8.7}}, "400 °C": {"log10_of_the_rate_per_s": {"ωB97M-V": 4.2, "PBE0-D3(BJ)": 4.2, "r²SCAN-D4": 3.9, "ωB97M(2)": 4.2, "CCSD(T)": 3.9}, "spread_across_methods_in_powers_of_ten": 0.4, "in_ωB97M-V": {"set_by": "the products' parting", "ΔH_kJ_per_mol": 58, "log10_of_the_prefactor_of_exp(−ΔH/RT)_per_s": 8.8}}}, "species": [{"species": "Mg(OEt)2", "name": "diethoxomagnesium", "formula": "C4H10MgO2", "spin": "singlet", "starts_relaxed": {"by the learned potential": 32, "by DFT, until clearly higher": 2}, "in_PBE0-D3(BJ)": {"bonds_to_the_centre": [{"ligand": "OEt", "count": 2, "distances_Å": {"Mg–O": 1.758}, "bond_order": 0.31, "relaxed_force_constant_N_per_m": 351, "ligand's_intrinsic_charge_e": -0.88}], "angles_degrees": {"O–Mg–O": [179]}, "centre's_charge_e": {"intrinsic": 1.75, "Bader": 1.77}, "dipole_moment_D": 0.02, "highest_filled_level_eV": -7.03, "orbital_gap_eV": 5.98, "zero_point_energy_kJ_per_mol": 366.2, "entropy_at_298_K_J_per_mol_K": 426, "strongest_harmonic_infrared_bands_[cm⁻¹,km/mol]": [[155, 87], [1283, 877], [2964, 230], [2984, 101], [3114, 166]], "atoms_Å": "Mg 0.000 0.000 0.000; C 3.511 -1.673 -0.051; C 2.131 -2.285 -0.201; O 1.129 -1.343 -0.119; H 3.688 -0.933 -0.834; H 3.605 -1.175 0.917; H 4.289 -2.437 -0.119; H 1.996 -3.054 0.575; H 2.079 -2.813 -1.166; C -3.287 1.802 1.065; C -2.107 2.303 0.256; O -1.131 1.342 0.102; H -2.965 1.495 2.063; H -4.048 2.579 1.174; H -3.748 0.940 0.576; H -1.689 3.193 0.750; H -2.467 2.641 -0.728"}}, {"species": "NH3", "name": "ammonia", "formula": "H3N", "smiles": "N", "spin": "singlet"}, {"species": "Mg(NH2)(OEt)", "name": "amido(ethoxo)magnesium", "formula": "C2H7MgNO", "spin": "singlet", "starts_relaxed": {"by the learned potential": 32, "by DFT, until clearly higher": 1}, "in_PBE0-D3(BJ)": {"bonds_to_the_centre": [{"ligand": "NH2", "count": 1, "distances_Å": {"Mg–N": 1.882}, "bond_order": 0.44, "relaxed_force_constant_N_per_m": 281, "ligand's_intrinsic_charge_e": -0.81}, {"ligand": "OEt", "count": 1, "distances_Å": {"Mg–O": 1.763}, "bond_order": 0.3, "relaxed_force_constant_N_per_m": 355, "ligand's_intrinsic_charge_e": -0.88}], "angles_degrees": {"N–Mg–O": [179]}, "centre's_charge_e": {"intrinsic": 1.69, "Bader": 1.73}, "dipole_moment_D": 0.54, "highest_filled_level_eV": -6.37, "orbital_gap_eV": 5.36, "zero_point_energy_kJ_per_mol": 245.5, "entropy_at_298_K_J_per_mol_K": 378, "strongest_harmonic_infrared_bands_[cm⁻¹,km/mol]": [[258, 91], [779, 94], [1277, 408], [2961, 117], [3114, 83]], "atoms_Å": "Mg 0.000 0.000 0.000; N -0.671 1.111 -1.363; H -0.126 1.692 -1.980; H -1.638 1.232 -1.621; C -0.067 -2.451 3.078; C 1.083 -1.854 2.290; O 0.649 -1.028 1.276; H 0.300 -3.102 3.876; H -0.672 -1.662 3.531; H -0.713 -3.042 2.424; H 1.696 -2.672 1.881; H 1.736 -1.300 2.982"}}, {"species": "EtOH", "name": "ethanol", "formula": "C2H6O", "smiles": "CCO", "spin": "singlet"}], "run_times": ["search over shapes, conformers and spins, with the learned potential OrbMol-v2, 4 runs (4 to 17 atoms): 11 to 81 s each on 4 vCPUs (AMD EPYC).", "PBE0-D3(BJ) relaxations and vibrations, in the DFT code (17 atoms): 130 s on 8 vCPUs (AMD EPYC).", "single points in four functionals, with PBE0's charges and bond orders, in the DFT code, 2 runs (17 to 21 atoms): 72 to 100 s each on 8 vCPUs (AMD EPYC).", "PBE0-D3(BJ) relaxations and vibrations, in the DFT code, 3 runs (4 to 12 atoms): 7 to 97 s each on 4 vCPUs (AMD EPYC).", "single points in four functionals, with PBE0's charges and bond orders, in the DFT code, 3 runs (4 to 12 atoms): 15 to 106 s each on 4 vCPUs (AMD EPYC, Intel Xeon).", "CCSD(T) in a triple-zeta basis, and MP2 in a quadruple-zeta one, in the DFT code, 3 runs (12 to 21 atoms): 41 to 436 s each on 16 vCPUs (AMD EPYC).", "CCSD(T) in a triple-zeta basis, and MP2 in a quadruple-zeta one, in the DFT code (4 atoms): 3 s on 4 vCPUs (AMD EPYC).", "CCSD(T) in a triple-zeta basis, and MP2 in a quadruple-zeta one, in the DFT code (9 atoms): 7 s on 8 vCPUs (AMD EPYC).", "search for the saddle point, with the learned potential OrbMol-v2 (21 atoms): 548 s on 4 vCPUs (AMD EPYC).", "PBE0-D3(BJ) saddle search and vibrations, in the DFT code (21 atoms): 137 s on 8 vCPUs (AMD EPYC)."]}